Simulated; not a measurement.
{"formula": "InP", "space_group": "F-43m", "property": "a dopant's or impurity's charge states, levels and formation energy", "of": {"defect": "Bi on P's site"}, "series": ["Guests on P's site in InP (F-43m)", "Bi on P's site in different crystals"], "results": {"r²SCAN+rVV10": {"method": {"name": "r²SCAN+rVV10 supercell at one k-point, searched from several starting structures in PBEsol, corrected for its size, and set against HSE06's band edges, with the energies of the states that are stable or nearly so from a larger supercell of 128 atoms at four k-points", "program": "VASP 6.6.1 for the supercells and the alignment of the band edges, and our DFT code for the host's permittivities, gap in HSE06 and competing phases, with our own scripts for the search, the relaxations and the size correction", "known_error": "As it's run here, against 16 measured levels of s and p elements on a site (12 in Si or Ge), this method was 0.09 eV off on average, or 7% of the gap (34% at worst), where guessing mid-gap is 31% off. That passed our mark. It gave no value for 2 more. The tests of the method as it's run here weren't blind: the calculation, and our rules for which values count, were refined after results on those cases had been seen, though nothing was fitted to them. Formation energies were checked only for 8 interstitial 3d metals in Si, and were 0.43 eV (16%) from measured ones on average, and mostly too low.", "formation_energies": "They are VASP's, all lowered by 0.04 eV, which is our DFT code's difference from it on single points at a charge of 0, each with its own elements. That is because VASP's PAW files here are lighter."}, "values": {"host_band_gap_in_HSE06_eV": 1.42, "stable_charges": [0], "further_charges_may_be_stable": true, "transition_levels": [], "formation_energy_with_fermi_level_at_valence_band_top_eV": {"+2": 0.87, "0": 0.62}, "formation_energy_with_fermi_level_in_mid_gap_eV": 0.62, "growth_for_these_energies": {"favours_the_defect": "most", "chemical_potentials_from_elements_at_0_K_eV": {"Bi": -0.08, "P": -0.71}, "in_equilibrium_with": ["solid InBi from the Materials Project"]}}, "bader_charges": {"method": "Bader's partition of r²SCAN+rVV10's density in our DFT code, on VASP's structures and spins, in units of e. They are usually much smaller than formal charges.", "by_the_cell's_charge": {"0": {"guest": -0.55, "atom_that_it_replaces": -0.97, "nearest_neighbours": [{"element": "In", "count": 4, "mean_charge": 0.84, "in_the_perfect_crystal": 0.97}]}}}, "second_code": {"method": "Our DFT code repeated the stable states in r²SCAN+rVV10 as single points on VASP's structures and spins, with its own PAW files and its own energies of the elements. It then searched each for a lower electronic state, with the spin free and the atoms held. The structures, the band edges, any change in a larger supercell and any hydrogen-like estimate are taken from the first calculation, so those aren't checked.", "formation_energy_from_the_elements_in_mid_gap": {"VASP_eV": 1.28, "dft_eV": 1.24, "difference_as_percent": -3.2}, "search_by_charge": {"0": "It found no state more than 0.05 eV lower."}}}, "HSE06": {"method": {"name": "HSE06 supercell at one k-point, with the atoms relaxed from where r²SCAN+rVV10 left them after a search in PBEsol, and corrected for its size, with r²SCAN+rVV10's changes of energy in a larger supercell of 128 atoms at four k-points", "program": "Our DFT code, after the semilocal runs in VASP 6.6.1, with our own scripts for the search, the relaxations and the size correction", "known_error": "As it's run here, against 18 measured levels of s and p elements on a site (13 in Si or Ge), this method was 0.08 eV off on average, or 9% of the gap (36% at worst), and mostly too high, where guessing mid-gap is 32% off. That passed our mark. The tests of the method as it's run here weren't blind: the calculation, and our rules for which values count, were refined after results on those cases had been seen, though nothing was fitted to them."}, "values": {"host_band_gap_eV": 1.42, "stable_charges": [1, 0], "transition_levels": [{"charges": "+1/0", "above_valence_band_eV": 0.09, "below_conduction_band_eV": 1.33}]}}, "DD-RSH-CAM": {"method": {"name": "DD-RSH-CAM supercell at one k-point, with the atoms relaxed from where r²SCAN+rVV10 left them after a search in PBEsol, and corrected for its size, with r²SCAN+rVV10's changes of energy in a larger supercell of 128 atoms at four k-points", "program": "Our DFT code, after the semilocal runs in VASP 6.6.1, with our own scripts for the search, the relaxations and the size correction", "known_error": "As it's run here, against 16 measured levels of s and p elements on a site (13 in Si or Ge), this method was 0.10 eV off on average, or 10% of the gap (42% at worst), and mostly too high, where guessing mid-gap is 31% off. That passed our mark. It gave no value for 2 more. The tests of the method as it's run here weren't blind: the calculation, and our rules for which values count, were refined after results on those cases had been seen, though nothing was fitted to them."}, "values": {"host_band_gap_eV": 1.45, "stable_charges": [1, 0], "transition_levels": [{"charges": "+1/0", "above_valence_band_eV": 0.17, "below_conduction_band_eV": 1.28}], "capture_of_a_carrier": {"charge_before": 1, "captures": "electron", "zero_phonon_line_eV": 1.28, "relaxation_energy_eV": 0.14, "mean_phonon_energy_meV": 26, "huang_rhys_factor": 5.3, "classical_barrier_to_nonradiative_capture_eV": 2.34, "emission_peak_if_radiative_eV": 1.14, "emission_width_at_300_K_eV": 0.21}}}}, "formation_energy_from_the_elements_in_mid_gap": {"about": "The guest comes from its element at 0 K, and any atom that it replaces returns to its own, so no compound limits their chemical potentials. The Fermi level is in the middle of HSE06's gap, and each method has its own lowest charge there. The elements have r²SCAN's structures and magnetic orders in each method, but for weak moments and moves worth under 0.05 eV, and any change that r²SCAN found in a larger supercell is added in each. Unless it's noted otherwise, the r²SCAN and rev-vdW-DF2 values are VASP's, shifted by our DFT code's difference from it on single points in r²SCAN. The HSE06 value comes from the same code and supercells as its levels, with no dispersion forces. The rev-vdW-DF2 value comes from single points in VASP on r²SCAN's structures and spins, at each charge within 0.5 eV of the lowest in r²SCAN. HSE06's and rev-vdW-DF2's formation energies haven't been checked against measurements.", "r²SCAN+rVV10": {"program": "VASP, shifted towards our DFT code", "charge": 0, "energy_eV": 1.24}, "HSE06": {"program": "our DFT code", "charge": 0, "energy_eV": 1.24, "by_charge_with_fermi_level_at_valence_band_top_eV": {"+1": 1.15, "0": 1.24}}, "rev-vdW-DF2": {"program": "VASP, shifted towards our DFT code", "charge": 0, "energy_eV": 1.28}, "agreement": {"on_the_sign": "they agree", "spread_eV": 0.04, "spread_as_percent_of_the_mean_size": 3}}, "explaining_quantities": {"about": "These are for the first supercell, and the charges that came out stable, except those whose energy is only an estimate. Each functional relaxes from the last one's structure, and stops once it's predicted to gain under 8 meV more (16 in r²SCAN, after its first step), so distances may be a few hundredths of an Å off its own minimum, or still the last one's. One k-point can split bonds that should be equal, by as much as 6% for a soft centre in a narrow gap, and so a splitting of that size doesn't show a real distortion. A guest's move off its site may be false too. Orbitals are Kohn–Sham ones at the supercell's one k-point, which misses the band edges, and count from that functional's own valence-band top with no correction for the cell's charge, so they aren't transition levels. The nearest atoms needn't all be bonded.", "host_band_edges_on_r²SCAN+rVV10's_structure_with_the_mean_potentials_aligned": {"r²SCAN+rVV10": {"valence_band_top_eV": 0.0, "conduction_band_bottom_eV": 1.06}, "HSE06": {"valence_band_top_eV": -0.24, "conduction_band_bottom_eV": 1.18}}, "host_static_permittivity_in_r²SCAN_principal_values": [12.5, 12.5, 12.5], "r²SCAN+rVV10": {"moments_and_shares": "within VASP's atomic spheres", "nearest_atoms_of_the_replaced_atom_Å": {"In": [2.55, 2.55, 2.55, 2.55]}, "by_charge": {"0": {"nearest_atoms_Å": {"In": [2.78, 2.78, 2.79, 2.79]}, "guest_off_its_site_Å": 0.01, "largest_move_of_a_host_atom_Å": 0.24, "the_cell's_moment_μB": 0, "highest_filled_orbital": {"eV": 0.11, "percent_on_the_guest": 22}, "lowest_empty_orbital": {"eV": 2.11, "percent_on_the_guest": 0}}}}, "HSE06": {"moments_and_shares": "Hirshfeld's and Voronoi's, in our DFT code", "nearest_atoms_of_the_replaced_atom_Å": {"In": [2.55, 2.55, 2.55, 2.55]}, "by_charge": {"+1": {"nearest_atoms_Å": {"In": [2.77, 2.77, 2.85, 2.85]}, "guest_off_its_site_Å": 0.03, "largest_move_of_a_host_atom_Å": 0.28, "the_cell's_moment_μB": 1, "moment_on_the_guest_μB": 0.26, "highest_filled_orbital": {"eV": -0.09, "percent_on_the_guest": 10}, "lowest_empty_orbital": {"eV": 0.4, "percent_on_the_guest": 23}}, "0": {"nearest_atoms_Å": {"In": [2.76, 2.77, 2.77, 2.77]}, "guest_off_its_site_Å": 0.0, "largest_move_of_a_host_atom_Å": 0.22, "the_cell's_moment_μB": 0, "highest_filled_orbital": {"eV": 0.04, "percent_on_the_guest": 15}, "lowest_empty_orbital": {"eV": 2.56, "percent_on_the_guest": 0}}}}, "DD-RSH-CAM": {"moments_and_shares": "Hirshfeld's and Voronoi's, in our DFT code", "nearest_atoms_of_the_replaced_atom_Å": {"In": [2.55, 2.55, 2.55, 2.55]}, "by_charge": {"+1": {"nearest_atoms_Å": {"In": [2.77, 2.77, 2.84, 2.84]}, "guest_off_its_site_Å": 0.03, "largest_move_of_a_host_atom_Å": 0.28, "the_cell's_moment_μB": 1, "moment_on_the_guest_μB": 0.24, "highest_filled_orbital": {"eV": -0.09, "percent_on_the_guest": 10}, "lowest_empty_orbital": {"eV": 0.54, "percent_on_the_guest": 22}}, "0": {"nearest_atoms_Å": {"In": [2.75, 2.75, 2.75, 2.75]}, "guest_off_its_site_Å": 0.01, "largest_move_of_a_host_atom_Å": 0.21, "the_cell's_moment_μB": 0, "highest_filled_orbital": {"eV": 0.03, "percent_on_the_guest": 14}, "lowest_empty_orbital": {"eV": 2.65, "percent_on_the_guest": 0}}}}}, "structure": {"host": {"relaxed_in": "r²SCAN+rVV10", "relaxed_by": "our DFT code", "cell": {"a": 5.886}, "sites": [["In", "4a", 0, 0, 0], ["P", "4c", 0.25, 0.25, 0.25]], "starting_structure": "a measured one from the Crystallography Open Database"}, "defect_in_r²SCAN+rVV10": {"supercell_vectors_Å": [[-8.829, 0.0, 8.829], [0.0, 8.829, 8.829], [-8.829, 8.829, 0.0]], "the_16_nearest_atoms_from_the_guest_by_charge_Å": {"0": [["In", 1.61, -1.6, 1.61], ["In", -1.61, -1.61, -1.6], ["In", -1.61, 1.61, 1.61], ["In", 1.61, 1.61, -1.61], ["P", -2.97, 0.01, -2.97], ["P", -0.01, 2.97, -2.97], ["P", 2.97, 0.01, 2.98], ["P", 2.98, 2.97, 0.01], ["P", 0.01, 2.97, 2.98], ["P", 0.01, -2.98, -2.97], ["P", -2.98, 2.97, -0.01], ["P", 2.97, -2.98, -0.01], ["P", -0.01, -2.98, 2.98], ["P", 2.98, -0.01, -2.98], ["P", -2.98, -2.98, 0.01], ["P", -2.98, -0.02, 2.98]]}}}, "notes": {"on all the methods": ["Charges from +2 to −2 were calculated, in a supercell of 54 atoms whose images lie 12.5 Å apart. There, at one mean-value k-point, away from Γ, VASP relaxed 35 defect structures with PBEsol, and then, with r²SCAN+rVV10, the best at each charge that the defect held. A relaxation stops, often at its first step in the second functional, once it is predicted to gain under 4 meV more in the first or 8 meV in the second (16 after its first step), and that gain is counted. One that runs out of steps may have up to 50 meV left. The size correction (after Kumagai and Oba) uses a static permittivity of 12.5. Of the structures in PBEsol, 12 began from random distortions, at charges of +2, +1 and 0. Where PBEsol left other forms near the best there, the lowest few were relaxed in r²SCAN+rVV10 too. Last, three in PBEsol began from the best structure of a nearby charge. That stage found no clearly lower state that is counted.", "Spin–orbit coupling is left out, and could move a level in the 6p shell of Bi by half an eV or more, though hardly one in its 6s shell.", "An electron that might trap itself beside it wasn't sought.", "Only the nearest neighbours are listed, so longer bonds may be left out.", "Every value leaves out spin–orbit coupling, which in r²SCAN+rVV10 narrows the host's gap by 0.03 eV (3%).", "The host was relaxed with its symmetry kept. On a coarser k-mesh that both codes took, VASP's gap with the supercell's PAW files differs from our DFT code's in HSE06 by −0.004 eV (−0.2%), and in DD-RSH-CAM by −0.016 eV (−1.1%).", "DD-RSH-CAM's share of exact exchange comes from the electronic permittivity in r²SCAN, and wasn't made self-consistent. Fitted to the screening in the random-phase approximation on r²SCAN's bands, its inverse range is 1.20 Å⁻¹.", "The search can still miss a lower structure. In 91 settled defects of a random sample, twelve further random starting structures at each charge that they held lowered the least energy at some Fermi level by over 0.1 eV in 11, in r²SCAN's first supercell. The median of those falls was 0.4 eV (17% of the gap), and the largest 1.9 eV. Counting unstable charges too, 27 of 424 states fell by over 0.1 eV. This record's values include no such further random structures.", "To scale any error here, 0.1 eV is 7.1% of this crystal's gap in HSE06. The tests and other runs of ours that the methods' notes cite mostly used earlier builds of the programs."], "on r²SCAN+rVV10": ["Aligned by the mean electrostatic potential, HSE06's valence-band top lies 0.24 eV below r²SCAN+rVV10's, and its conduction-band bottom 0.12 eV above r²SCAN+rVV10's, whose gap is 1.06 eV with the supercell's settings. Unless it is said below, a deep level stays put while those edges move, so its depth changes by that edge's shift.", "With r²SCAN+rVV10, VASP also relaxed the states that are stable or nearly so in a larger supercell, of 128 atoms whose images lie 16.6 Å apart, and corrected them likewise. That changed their energies by −0.09 eV at +2 and −0.10 eV at 0. In that cell they and the perfect crystal were last relaxed with four k-points in place of one, which by itself changed their energies by up to 0.01 eV, except that a state with a trapped or a widely spread carrier kept one, and takes that change from a state without it. The results include those changes, while the structures are the first cell's. Any other charge takes the change of the nearest one that was repeated. Counting from the valence-band top, the first cell alone gave no level in the gap. A still larger cell might move the formation energy by up to as much again, either way.", "The defect is neutral at every Fermi level, with no level in the gap. No positive state was found to be stable in the gap (though the crossing (+2/0) lies only 0.12 eV inside the valence band).", "At a charge of 0, it has 4 In at 2.79 Å, where P had 4 In at 2.55 Å.", "These further numbers aren't settled. A state at a charge of +1 isn't counted, since a carrier is too loosely held for this method to be trusted on its energy. If it is counted, then by r²SCAN+rVV10's own states, at +2, +1, 0, −1 and −2, (+1/0) lies 0.02 eV above the valence-band top. A carrier in a wide orbital is counted from its band edge there, and moves with it from r²SCAN to HSE06. The energy of so spread a hole depends on the cell. At its one k-point, the perfect crystal's highest filled level lies 0.09 eV below the valence-band top.", "With the Fermi level at the valence-band top, the formation energy is 5.23 eV at a charge of −2. By these runs that charge is never stable, and in a larger cell the defect may not keep it.", "At a charge of +2, where it isn't stable, the last carriers may be the band's own, which only so small a cell holds near the defect.", "The chemical potentials rest on energies at 0 K in r²SCAN+rVV10, by our DFT code, of the elements, the host and any competing phases, each relaxed within its symmetry and searched for lower magnetic states in small cells. Those phases were picked from lists of known and predicted crystals by earlier calculations and learned potentials' estimates, so one may have been missed. Unmeasured cells that seem to be only the host with a little of the guest weren't counted.", "The formation energy depends only on the difference between the two chemical potentials, and other pairs may give the same."], "on HSE06": ["Our DFT code then relaxed the perfect cell and six of the defect's structures in HSE06, on the same lattice but without dispersion forces. The perfect cell's atoms hardly moved. The valence-band top is the perfect cell's highest level, moved by HSE06's step from its k-point to the true top, and the gap of 1.4 eV is HSE06's by our DFT code.", "At each structure's end our DFT code searched for a lower electronic state, with the net spin free. The atoms were held in that search, so it can miss a state that is lower only once they have moved. For the states that count it found none more than 0.03 eV lower.", "With r²SCAN+rVV10, VASP also relaxed the states that are stable or nearly so in a larger supercell, of 128 atoms whose images lie 16.6 Å apart, and corrected them likewise. That changed their energies by −0.09 eV at +2 and −0.10 eV at 0. In that cell they and the perfect crystal were last relaxed with four k-points in place of one, which by itself changed their energies by up to 0.01 eV, except that a state with a trapped or a widely spread carrier kept one, and takes that change from a state without it. HSE06 wasn't run in that cell, and its energies at those charges are given the same changes. Any other charge takes the change of the nearest one that was repeated.", "As the Fermi level rises through the gap, the defect's charge goes from +1 to 0. (+1/0) lies 0.09 eV above the valence-band top and 1.33 eV below the conduction-band bottom. No negative state was found to be stable in the gap.", "Counting from the valence-band top, the study from r²SCAN+rVV10's energies, in the same gap, has no level in the gap.", "At a charge of 0, it has 4 In at 2.77 Å, where P had 4 In at 2.55 Å. At a charge of +1, with one unpaired electron and 48% of the atoms' spin on one Bi and two P, it has 4 In at 2.77 to 2.85 Å, where P had 4 In at 2.55 Å.", "The defect's own relaxation in HSE06 gained 0.01 eV at +2, 0.01 eV at +1, 0.01 eV at 0, 0.04 eV at −1 and 0.02 eV at −2.", "The level (+1/0) lies so near the valence-band top that the charge +1 may not be stable."], "on DD-RSH-CAM": ["Our DFT code then relaxed the perfect cell and six of the defect's structures in DD-RSH-CAM, on the same lattice but without dispersion forces. The perfect cell's atoms hardly moved. The valence-band top is the perfect cell's highest level, moved by DD-RSH-CAM's step from its k-point to the true top, and the gap of 1.5 eV is DD-RSH-CAM's by our DFT code. DD-RSH-CAM's share of exact exchange falls from 100% at short range to 10% at long range, which is the inverse of the crystal's electronic permittivity, and is half way between at 0.4 Å.", "At each structure's end our DFT code searched for a lower electronic state, with the net spin free. The atoms were held in that search, so it can miss a state that is lower only once they have moved. For the states that count it found none more than 0.03 eV lower.", "With r²SCAN+rVV10, VASP also relaxed the states that are stable or nearly so in a larger supercell, of 128 atoms whose images lie 16.6 Å apart, and corrected them likewise. That changed their energies by −0.09 eV at +2 and −0.10 eV at 0. In that cell they and the perfect crystal were last relaxed with four k-points in place of one, which by itself changed their energies by up to 0.01 eV, except that a state with a trapped or a widely spread carrier kept one, and takes that change from a state without it. DD-RSH-CAM wasn't run in that cell, and its energies at those charges are given the same changes. Any other charge takes the change of the nearest one that was repeated.", "As the Fermi level rises through the gap, the defect's charge goes from +1 to 0. (+1/0) lies 0.17 eV above the valence-band top and 1.28 eV below the conduction-band bottom. No negative state was found to be stable in the gap.", "Counting from the valence-band top, the study from r²SCAN+rVV10's energies, in HSE06's gap of 1.4 eV, has no level in the gap.", "At a charge of 0, it has 4 In at 2.75 Å, where P had 4 In at 2.55 Å. At a charge of +1, with one unpaired electron and 47% of the atoms' spin on one Bi and two P, it has 4 In at 2.77 to 2.84 Å, where P had 4 In at 2.55 Å.", "The defect's own relaxation in DD-RSH-CAM gained 0.01 eV at +2, 0.01 eV at +1, 0.01 eV at 0, 0.03 eV at −1 and 0.02 eV at −2.", "At a charge of +1 the defect can capture an electron from the conduction-band bottom, which frees 1.28 eV. The atoms then move, by 1.8 amu^½ Å in mass-weighted distance, and give 0.14 eV to phonons, so the emission peaks at 1.14 eV. Of that relaxation, 0.04 eV is the correction for the cell's size, mostly for the ions' polarisation beyond it. The motion and its forces are only those within the cell. By the forces that set off that motion, the phonons' mean energy is 26 meV, and so the Huang–Rhys factor is 5.3. That makes the band 0.14 eV wide at half its height in the cold, and 0.21 eV at 300 K. The two states' parabolas cross 2.3 eV up, which is the classical barrier to capture without light. Any error in DD-RSH-CAM's gap passes into these energies. Stiff modes rule the phonons' mean energy, so the Huang–Rhys factor is a lower bound. This hybrid's light, as it's calculated here, wasn't checked against measurement. This capture's relaxation rests on one k-point in the first supercell, and has no usable check on more. "]}, "run_times": ["HSE06 single point, with a search for lower states, in our DFT code (54 atoms): 141 s on 8 vCPUs (AMD EPYC).", "HSE06 relaxation, with a search for lower states, in our DFT code (54 atoms): 51 s on 8 vCPUs (AMD EPYC).", "HSE06 band edges of the host in our DFT code (2 atoms): 5 s on 16 vCPUs (AMD EPYC).", "HSE06 relaxation, with a search for lower states, in our DFT code, 6 runs (54 atoms): 12 to 39 s each on one H200.", "DD-RSH-CAM single point, with a search for lower states, in our DFT code (54 atoms): 185 s on 8 vCPUs (AMD EPYC).", "DD-RSH-CAM relaxation, with a search for lower states, in our DFT code (54 atoms): 76 s on 8 vCPUs (AMD EPYC).", "DD-RSH-CAM band edges of the host in our DFT code (2 atoms): 6 s on 16 vCPUs (AMD EPYC).", "DD-RSH-CAM relaxation, with a search for lower states, in our DFT code, 6 runs (54 atoms): 21 to 37 s each on one H200.", "DD-RSH-CAM single point, with a search for lower states, in our DFT code (54 atoms): 20 s on one H200.", "HSE06 single point of a reference in our DFT code, 2 runs (2 to 4 atoms): 9 to 16 s each on 8 vCPUs (AMD EPYC).", "r²SCAN+rVV10 single point, with a search for lower states, in our DFT code, 2 runs (54 atoms): 41 to 46 s each on 8 vCPUs (AMD EPYC).", "r²SCAN+rVV10 single point of a reference in our DFT code, 2 runs (2 to 4 atoms): 5 to 13 s each on 8 vCPUs (AMD EPYC, Intel Xeon)."]}